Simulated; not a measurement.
{"formula": "C6H4N2O7U", "space_group": "C2", "property": "orbital make-up of the electronic states", "method": {"name": "r²SCAN+rVV10, with Löwdin's projections of the states", "program": "our DFT code", "known_error": "In our tests on 61 crystals, our DFT code and VASP agreed within 0.05 eV on a centre and 1 point on a share nine times in ten, but another choice of orbitals often changes a share by 10 to 60% of itself, and typically moves a centre by 0.1 eV, or by 0.3 for an early metal's d and 0.7 for a metal's p."}, "notes": ["Our DFT code projects the states on free atoms' orbitals, made orthogonal by Löwdin's method, and our own script averages over energy, so counts and shares are approximate.", "A shell's centre is the mean energy of the middle 80% of its filled states, over all its element's atoms, and its marks are the means around their 10% and 90% points. Its count includes its share of the bonds, so a formally empty shell has one too.", "Energies are from the valence-band top, and states are counted down to −12 eV. A shell may have gaps between its marks, so its centre is a mean and needn't be a level. Weight in a distant band can pull a mark far out, and the centre too.", "In reality the 5f states of U are much changed by spin–orbit coupling and by correlation, which are left out, so their figures are only a rough guide.", "The shares of the highest filled and the lowest empty state are means over any states that are degenerate with them. Those within 0.3 eV can differ, since a flatter band nearby can outweigh that state.", "The rest of the states lies in shells that aren't named, such as most elements' outer s, or in no orbital, as between the atoms. Most metals' empty p shells aren't projected on, so their neighbours' counts and shares take in part of that weight.", "The d shell of U is wide enough to take in part of the neighbours' states, so its weight in the filled states can be too high.", "The remaining notes are on the crystal's structure and ground state.", "Another structure of this formula may hold other molecules, as an isomer does, and then isn't a form of the same compound.", "Where empty 5f levels set the gap, that in r²SCAN+rVV10 can be far narrower than a hybrid functional's, and we haven't tested it against measurement.", "With spin–orbit coupling a gap in r²SCAN+rVV10 is usually too narrow, so it needn't be nearer the real one than the gap without."], "caution": "Some of these results are doubtful; see the notes after them.", "values": {"filled_shells": {"U 6d": {"electrons_per_atom": 1.7, "centre_eV": -3.46, "lower_mark_eV": -6.9, "upper_mark_eV": -1.9}, "U 5f": {"electrons_per_atom": 2.6, "centre_eV": -1.66, "lower_mark_eV": -4.0, "upper_mark_eV": -0.4}, "C 2p": {"electrons_per_atom": 2.4, "centre_eV": -5.5, "lower_mark_eV": -10.5, "upper_mark_eV": -0.9}, "O 2p": {"electrons_per_atom": 4.6, "centre_eV": -2.86, "lower_mark_eV": -6.9, "upper_mark_eV": -0.6}, "N 2p": {"electrons_per_atom": 3.5, "centre_eV": -4.05, "lower_mark_eV": -9.8, "upper_mark_eV": -0.8}, "H 1s": {"electrons_per_atom": 0.5, "centre_eV": -6.03, "lower_mark_eV": -9.5, "upper_mark_eV": -3.1}}, "shares_within_0.3_eV_of_the_valence_band_top_percent": {"O 2p": 55, "C 2p": 18, "N 2p": 13, "U 5f": 7, "H 1s": 1, "U 6d": 1, "the rest": 6}, "shares_within_0.3_eV_of_the_conduction_band_bottom_percent": {"U 5f": 93, "O 2p": 3, "C 2p": 2, "U 6d": 1, "N 2p": 1, "the rest": 1}, "shares_of_the_highest_filled_state_percent": {"O 2p": 47, "N 2p": 25, "C 2p": 16, "H 1s": 2, "U 5f": 2, "the rest": 9}, "shares_of_the_lowest_empty_state_percent": {"U 5f": 96, "C 2p": 3}}, "structure": {"cell": {"a": 9.095, "b": 11.585, "c": 9.787, "beta": 102.59}, "sites": [["U", "4c", 0.2278, -0.001, 0.3372], ["C", "4c", 0.1699, 0.7157, 0.8358], ["C", "4c", 0.1817, 0.7729, 0.5308], ["C", "4c", 0.2016, 0.5405, 0.2881], ["C", "4c", 0.2077, 0.5151, 0.1501], ["C", "4c", 0.2172, 0.8311, 0.7866], ["C", "4c", 0.223, 0.8565, 0.6487], ["O", "4c", 0.0433, 0.0453, 0.342], ["O", "4c", 0.0507, 0.7121, 0.8764], ["O", "4c", 0.0873, 0.4499, 0.66], ["O", "4c", 0.1392, 0.8881, 0.1297], ["O", "4c", 0.1626, 0.8134, 0.409], ["O", "4c", 0.1646, 0.6681, 0.5555], ["O", "4c", 0.2384, 0.1321, 0.1609], ["N", "4c", 0.2407, 0.4623, 0.3885], ["N", "4c", 0.2474, 0.9125, 0.8859], ["H", "4c", 0.0683, 0.8223, 0.1229], ["H", "4c", 0.1809, 0.8928, 0.0443], ["H", "4c", 0.1672, 0.6249, 0.3166], ["H", "4c", 0.1774, 0.5794, 0.0682]], "relaxed_in": "r²SCAN+rVV10", "starting_structure": "a measured one from the Crystallography Open Database"}, "ground_state": {"method": "r²SCAN+rVV10", "program": "our DFT code", "energy_above_hull_meV_per_atom": 192, "magnetic_order": "none"}, "notes_on_the_results": {"notes": ["What a shell has below the lowest energy that is counted, as in the 2s bands of N, O and F, is left out, so its count can be short. That limit may run through a band here, so the marks and centres of C 2p may depend on it.", "The remaining notes are on the crystal's structure and ground state.", "Another structure of this formula, a measured one (COD 4503522) in space group P2_12_12_1, lies 25 meV per atom below the crystal."]}, "run_times": {"this_property": ["Our DFT code, r²SCAN+rVV10 single point with density of states (40 atoms, 48 k-points, 384-point k-mesh for the density of states): 2.6 min on 16 vCPUs (AMD EPYC)."]}}